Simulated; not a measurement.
{"formula": "Pd2PtSb", "space_group": "F-43m", "property": "Bader charges", "method": {"name": "r²SCAN, with Bader's analysis of the density", "program": "our DFT code", "known_error": "In our tests on over 100 crystals, our DFT code's and VASP's mean charges of an element differed by 0.01 e in the median, and by about 0.3 e at most, in perchlorates, where our DFT code's match a calculation with all the electrons."}, "notes": ["Sites are numbered by element in the order of the structure's list, and are given only where an element's atoms differ by 0.05 e or more.", "A Bader charge is not an oxidation state: in a salt it's usually smaller, and in an alloy it also counts how the atoms share the space.", "Our own script averages the atoms' charges, and gives any maximum of the density on a bond between two like atoms of a non-metal or metalloid to those atoms.", "Electrons between the atoms, as in an electride, count as an atom's unless the density has a maximum there.", "The values leave out spin–orbit coupling."], "values": {"mean_charges_e": {"Pd": -0.11, "Pt": -0.52, "Sb": 0.75}, "charges_of_unlike_sites_e": {"Pd1": -0.17, "Pd2": -0.06}, "mean_basin_volumes_Å3": {"Pd": 15.4, "Pt": 18.2, "Sb": 16.7}}, "structure": {"cell": {"a": 6.404}, "sites": [["Pd", "4a", 0, 0, 0], ["Pd", "4c", 0.25, 0.25, 0.25], ["Pt", "4b", 0.5, 0.5, 0.5], ["Sb", "4d", 0.75, 0.75, 0.75]], "relaxed_in": "r²SCAN", "starting_structure": "a calculated one from the Open Quantum Materials Database"}, "ground_state": {"method": "r²SCAN", "program": "our DFT code", "energy_above_hull_meV_per_atom": 78, "magnetic_order": "none"}, "run_times": {"this_property": ["Our DFT code, r²SCAN single point with Bader charges (4 atoms, 15×15×15 k-mesh): 8 s on 4 vCPUs (AMD EPYC)."]}}